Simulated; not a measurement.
{"formula": "AgCuIn2S4", "space_group": "I-42m", "property": "point defect", "of": {"defect": "Ag vacancy"}, "method": {"name": "r²SCAN supercell at one k-point, searched from several starting structures in PBEsol, corrected for its size, and set against HSE06's band edges", "program": "VASP 6.6.1, with our DFT code for the band edges and the permittivity, and pydefect 0.10.1 for the correction"}, "notes": ["The remaining notes are on the crystal's structure and ground state.", "r²SCAN puts Cu's and Ag's filled d levels too high, so such a compound's gap is typically 0.6 to 1.1 eV too narrow, and can close."], "caution": "Some of these results are doubtful; see the notes after them.", "values": {"host_band_gap_eV": 1.08, "stable_charges": [0, -1], "transition_levels": [{"charges": "0/-1", "above_valence_band_eV": 0.08, "below_conduction_band_eV": 1.0, "kind": "shallow acceptor"}], "formation_energy_with_fermi_level_at_valence_band_top_eV": {"0": 0.91, "-1": 0.99}, "formation_energy_with_fermi_level_in_mid_gap_eV": 0.45, "growth_for_these_energies": {"favours_the_defect": "most", "chemical_potentials_from_elements_at_0_K_eV": {"Ag": -0.3}, "in_equilibrium_with": ["the phases into which the crystal would decompose, in its place", "solid AgInS₂ from the Materials Project", "solid CuInS₂ from the Materials Project", "solid Cu₂InS₃ from Alexandria", "solid AgCuIn₁₀S₁₆ from the Materials Project"]}, "opposite_growth": {"chemical_potentials_from_elements_at_0_K_eV": {"Ag": 0.0}, "in_equilibrium_with": ["the phases into which the crystal would decompose, in its place", "elemental Ag"], "adds_to_formation_energy_eV": 0.3}}, "structure": {"cell": {"a": 5.681, "c": 11.296}, "sites": [["Ag", "2a", 0, 0, 0], ["Cu", "2b", 0, 0, 0.5], ["In", "4d", 0, 0.5, 0.25], ["S", "8i", 0.2316, 0.2316, 0.3803]], "relaxed_in": "r²SCAN", "starting_structure": "a calculated one from the Alexandria database"}, "ground_state": {"method": "r²SCAN", "program": "our DFT code", "energy_above_hull_meV_per_atom": 6, "magnetic_order": "none"}, "notes_on_the_results": {"notes": ["Charges from +1 to −1 were calculated, in a supercell of 48 atoms whose images lie 10.6 Å apart. There, at one mean-value k-point, away from Γ, VASP relaxed six defect structures with PBEsol, and then, with r²SCAN, the best at each charge that the defect held. A relaxation stops, often at its first step in the second functional, once it is predicted to gain under 4 meV more in the first or 8 meV in the second, and that gain is counted. One that runs out of steps may have up to 50 meV left. The size correction (after Kumagai and Oba) uses a static permittivity of 9.9 to 11.2 by axis, from our DFT code's perturbation theory with r²SCAN. That functional gives this crystal a direct gap of only 0.31 eV, so the permittivity is a rough one, from a coarse k-mesh that avoids the points of high symmetry.", "Aligned by the mean electrostatic potential, HSE06's valence-band top lies 0.63 eV below r²SCAN's, and its conduction-band bottom 0.13 eV above r²SCAN's, whose gap is 0.32 eV with the supercell's settings. Unless it is said below, a deep level stays put while those edges move, so its depth changes by that edge's shift.", "The level (0/−1) is shallow: no deeper state of its hole was found by a search that began in PBEsol, and a hydrogen-like model with a calculated band mass of 0.68 free-electron masses binds it by roughly 0.08 eV.", "At a charge of −1, its 4 nearest S (at first 2.55 Å away) move about 0.15 Å inwards.", "These energies put the crystal 6 meV per atom above its competing phases of other formulas, which is within the functional's error, so it is taken as level with them, which narrows the chemical potentials' range or fixes them.", "With the Fermi level less than 0.09 eV below the conduction-band bottom its energy is below zero, so it would form until it had pushed the Fermi level back."], "on_the_method": {"known_error": "This sort of defect wasn't checked systematically, but donors' levels deeper than 0.1 eV were 0.4 eV from measured ones on average, and anion vacancies' 0.6 eV; formation energies were 0.5 eV off for Schottky and Frenkel pairs, nearly all in halides, and a like calculation of neutral oxygen vacancies was 0.8 eV off."}}, "run_times": {"this_property": ["Our DFT code, r²SCAN single point (8 atoms, 75 k-points): 7 s on 4 vCPUs (AMD EPYC).", "Our DFT code, HSE06 single point (8 atoms, 75 k-points): 29 s on 16 vCPUs (AMD EPYC).", "Our DFT code, r²SCAN single point with band energies (8 atoms, 5×5×5 k-mesh, bands at 4 k-points): 8 s on 4 vCPUs (AMD EPYC).", "Our DFT code, r²SCAN DFPT permittivity and Born charges with their ground state (8 atoms, 75 k-points): 9.4 min on 4 vCPUs (AMD EPYC).", "Our DFT code, r²SCAN DFPT Γ-point phonons with their ground state (8 atoms, 75 k-points): 7.6 min on 16 vCPUs (AMD EPYC).", "pydefect, finite-size charge corrections, 5 runs: 1 to 3 s each on 4 vCPUs (AMD EPYC), summing to 12 s.", "Its runs, timed or not, include those on the perfect crystal, and any on an element, but not those behind its hull of competing phases."]}}